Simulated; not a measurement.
{"formula": "Ac3BiSn4O14", "space_group": "R-3m", "property": "electric field gradients and quadrupole couplings", "method": {"name": "r²SCAN", "program": "dft", "known_error": "In our tests on 74 crystals, 83 quadrupole couplings of various elements lay typically 10% from the measured ones, and within 25% four times in five, though small ones can be far off."}, "notes": ["The gradients are for atoms at rest. Vzz is the tensor's principal value of largest size. A coupling is the size of eQVzz/h, for the isotope's tabulated quadrupole moment Q (Stone, IAEA, INDC(NDS)-0833, 2021, and for Bi arXiv:2503.19488). A site's number counts its element's sites in the structure's order. The gradients are calculated with harder PAW data than usual, which can change the gradients at elements other than Bi by about a tenth.", "Spin–orbit coupling is left out, which can move the gradients at and beside Bi and Sn. In our tests it moved some heavy elements' by next to nothing, and Bi's in Bi₂Se₃ by over half."], "caution": "Some of these results are doubtful; see the notes after them.", "values": {"sites": {"Bi": {"Vzz_1e21_V_per_m2": -36.1, "asymmetry": 0.0, "Vzz_axis": "along c (towards a neighbouring O)", "isotope": "209Bi", "quadrupole_coupling_size_MHz": 369, "highest_NQR_line_MHz": 61.5}, "Ac": {"Vzz_1e21_V_per_m2": -28.6, "asymmetry": 0.22}, "Sn1": {"Vzz_1e21_V_per_m2": 4.78, "asymmetry": 0.0}, "Sn2": {"Vzz_1e21_V_per_m2": 4.37, "asymmetry": 0.07}, "O1": {"Vzz_1e21_V_per_m2": 3.77, "asymmetry": 0.0, "isotope": "17O", "quadrupole_coupling_size_MHz": 2.33, "highest_NQR_line_MHz": 0.7}, "O2": {"Vzz_1e21_V_per_m2": 6.51, "asymmetry": 0.86, "isotope": "17O", "quadrupole_coupling_size_MHz": 4.03, "highest_NQR_line_MHz": 1.09}, "O3": {"Vzz_1e21_V_per_m2": -6.0, "asymmetry": 0.83, "isotope": "17O", "quadrupole_coupling_size_MHz": 3.71, "highest_NQR_line_MHz": 1.01}}}, "structure": {"cell": {"a": 7.692, "c": 18.709}, "sites": [["Bi", "3a", 0, 0, 0], ["Ac", "9d", 0.5, 0, 0.5], ["Sn", "3b", 0, 0, 0.5], ["Sn", "9e", 0.5, 0, 0], ["O", "6c", 0, 0, 0.1201], ["O", "18h", 0.1347, 0.8653, 0.4425], ["O", "18h", 0.1352, 0.8648, 0.6915]], "relaxed_in": "r²SCAN", "starting_structure": "a guess, made by putting other elements into another crystal's structure, and relaxing or resizing it with learned potentials"}, "ground_state": {"method": "r²SCAN", "program": "dft", "energy_above_hull_meV_per_atom": 0, "magnetic_order": "none"}, "notes_on_the_results": {"notes": ["By Löwdin's projections, Bi's p orbital along the axis of Vzz holds 0.51 electrons, and the two across it 0.49 each on average. These counts move charge from anions to cations, so they compare only between sites with like neighbours, and to about 0.03 electron. In our tests an imbalance of under 0.2 electron followed the gradient poorly.", "Where the asymmetry is near 1, Vzz's sign and axis say little.", "The remaining notes are on the crystal's structure and ground state.", "Without spin–orbit coupling, a wide gap in r²SCAN of an oxide of Bi is typically within about 10% of the measured edge of absorption."]}, "run_times": {"this_property": ["r²SCAN single point with electric field gradients (22 atoms, 5×5×5 k-mesh, 800 eV cutoff): 1.8 min on 4 vCPUs (Intel Xeon).", "r²SCAN single point (22 atoms, 5×5×5 k-mesh): 60 s on 4 vCPUs (Intel Xeon).", "Together these used 11 vCPU-minutes."]}}